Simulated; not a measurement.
{"formula": "Pd(AsF6)2", "space_group": "P-1", "property": "one free layer's structure and bands, and the energy to peel it off the crystal", "method": {"name": "r²SCAN+rVV10, with HSE06 for the gap that is marked so", "program": "dft", "known_error": "Layers with moments or a Hubbard U are all but untested against measurement, and in our tests of r²SCAN+rVV10 on others its exfoliation energies lay within the wide scatter of measurements for three crystals and 35% under the one measurement for a fourth, the gaps of 11 monolayers were on average a fifth narrower than tunnelling spectra give on a substrate (which itself narrows them), and the ionisation energies of three dichalcogenides were within 0.15 eV of the usual values on a substrate, so that with the narrow gaps their affinities came out 0.4 to 0.6 eV too large, while wide-gap BN's ionisation energy was 1.5 eV too small. Those tests were all without HSE06."}, "notes": ["The gap is called direct or indirect in the zone of the layer's magnetic cell.", "Here k is in the reciprocal vectors of the layer's cell.", "The layer's values leave out spin–orbit coupling.", "The free layer keeps the order of spins that it has within the crystal, and no other was tried.", "The shortest contact between the crystal's layers is F–F.", "The layer was relaxed with about 14 Å of vacuum between its images, keeping its symmetry, and wasn't tested for distortions or unstable vibrations. Its cell is converged to about 0.3% by its stress, with any steps made between relaxations in fixed cells.", "The space group and the ground state are the bulk crystal's, as are the sizes of the errors in the later notes, though their warnings about the method hold for the layer too.", "The remaining notes are on the crystal's structure and ground state.", "Without a U, the gap in r²SCAN+rVV10 of a compound with moments on an open d shell can be several times too narrow.", "r²SCAN+rVV10 can choose the wrong magnetic order, or give one to a crystal that really has none."], "caution": "Some of these results are doubtful; see the notes after them.", "values": {"exfoliation_energy_meV_per_Å2": 14.9, "exfoliation_energy_meV_per_atom": 23, "layer_band_gap_eV": 2.48, "layer_gap_is_direct": null, "layer_least_direct_gap_eV": 2.49, "layer_least_direct_gap_at": "k = (0.5, 0.5)", "layer_band_gap_hse06_eV": 4.29, "layer_ionisation_energy_eV": 10.0, "layer_electron_affinity_eV": 7.52, "layer_magnetic_order": "antiferromagnetic", "layer_thickness_between_outermost_nuclei_Å": 7.04, "layer_strain_when_freed_percent": {"least": -0.7, "greatest": 0.5}, "layer_spacing_in_the_crystal_Å": 8.0, "shortest_contact_between_layers_Å": 2.85}, "structure": {"free_layer": {"layer_group_in_its_standard_setting": "p-1", "cell": {"a": 4.852, "b": 9.443, "gamma": 89.85}, "columns": ["element", "x", "y", "height_Å", "moment_within_its_sphere_μB"], "atoms": [["Pd", 0.0, 0.0, 0.0, 1.47], ["Pd", 0.5, 0.5, 0.0, -1.47], ["As", 0.0089, 0.3141, -2.127, 0.0], ["As", 0.5089, 0.8141, -2.127, 0.0], ["As", 0.4911, 0.1859, 2.127, 0.0], ["As", 0.9911, 0.6859, 2.127, 0.0], ["F", 0.3565, 0.7513, -3.518, 0.0], ["F", 0.8565, 0.2513, -3.518, 0.0], ["F", 0.159, 0.4553, -2.874, 0.0], ["F", 0.659, 0.9553, -2.874, 0.0], ["F", 0.2926, 0.2084, -2.23, 0.0], ["F", 0.7926, 0.7084, -2.23, 0.0], ["F", 0.2083, 0.9181, -1.771, 0.05], ["F", 0.7083, 0.4181, -1.771, -0.05], ["F", 0.3433, 0.6796, -1.136, -0.05], ["F", 0.8433, 0.1796, -1.136, 0.05], ["F", 0.1329, 0.379, -0.525, -0.05], ["F", 0.6329, 0.879, -0.525, 0.05], ["F", 0.3671, 0.121, 0.525, 0.05], ["F", 0.8671, 0.621, 0.525, -0.05], ["F", 0.1567, 0.8204, 1.136, 0.05], ["F", 0.6567, 0.3204, 1.136, -0.05], ["F", 0.2917, 0.5819, 1.771, -0.05], ["F", 0.7917, 0.0819, 1.771, 0.05], ["F", 0.2074, 0.2916, 2.23, 0.0], ["F", 0.7074, 0.7916, 2.23, 0.0], ["F", 0.341, 0.0447, 2.874, 0.0], ["F", 0.841, 0.5447, 2.874, 0.0], ["F", 0.1435, 0.7487, 3.518, 0.0], ["F", 0.6435, 0.2487, 3.518, 0.0]], "relaxed_in": "r²SCAN+rVV10"}, "bulk_crystal": {"cell": {"a": 4.863, "b": 5.332, "c": 8.385, "alpha": 105.23, "beta": 90.36, "gamma": 117.65}, "sites": [["Pd", "1a", 0, 0, 0], ["As", "2i", 0.2461, 0.487, 0.7352], ["F", "2i", -0.0205, 0.2812, 0.8583], ["F", "2i", 0.0201, 0.732, 0.4386], ["F", "2i", 0.0624, 0.716, 0.7803], ["F", "2i", 0.4203, 0.2711, 0.721], ["F", "2i", 0.4872, 0.2767, 0.357], ["F", "2i", 0.5082, 0.2775, 0.0643]], "relaxed_in": "r²SCAN+rVV10", "starting_structure": "a calculated one from the Materials Cloud three-dimensional crystals database, as copied in the data set Massive Atomic Diversity"}}, "ground_state": {"method": "r²SCAN+rVV10", "program": "dft", "energy_above_hull_meV_per_atom": 0, "magnetic_order": "antiferromagnetic"}, "notes_on_the_results": {"notes": ["The layer's gap comes out indirect, with its valence top at k = (0.5, 0.5) and its conduction bottom at k = (0.5, 0), but by under 0.1 eV, too little for the method to settle.", "In HSE06, by the DFT code, at the same positions and without spin–orbit coupling, the layer's gap is 4.29 eV. The crystal's gap in HSE06 is 4.29 eV.", "The cell given is the layer's magnetic one, with 2 times the area of its chemical cell."]}, "run_times": {"this_property": ["r²SCAN+rVV10 single point, 8 runs (30 atoms, spin-polarised): from 21 s to 95 s (both of those: 60 k-points) on 16 vCPUs, summing to 5.5 min.", "r²SCAN+rVV10 relaxation in a fixed cell, 5 runs (30 atoms, 15 k-points, spin-polarised, cell with vacuum): from 75 s (4 steps) to 4.1 min (6 steps) on 16 vCPUs (AMD EPYC), summing to 11 min.", "r²SCAN+rVV10 single point with band energies, 2 runs (30 atoms, 15 k-points, spin-polarised, cell with vacuum): 85 s (bands at 28 k-points) and 98 s (bands at 53 k-points) on 16 vCPUs.", "HSE06 single point with band energies (30 atoms, 6 k-points, bands at 4 k-points, spin-polarised, cell with vacuum): 5.8 min on 32 vCPUs (AMD EPYC).", "HSE06 single point with band energies (30 atoms, 24 k-points, bands at 2 k-points, spin-polarised): 14 min on 16 vCPUs (Intel Xeon).", "Together these used 12 vCPU-hours."]}}